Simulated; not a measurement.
{"formula": "PtN2Se2", "space_group": "C2/m", "property": "refractive index and optical absorption", "method": {"name": "r²SCAN+rVV10 by independent particles, moved to HSE06's gap, without excitons, local fields, phonons or spin–orbit coupling", "program": "dft", "known_error": "In our tests on 54 crystals with direct gaps over 1.2 eV, it missed the refractive index measured below the gap by 3% on average, while Abbe numbers were about a quarter too high, and absorption near the edge was often only half the measured."}, "notes": ["Local fields would lower the index and the absorption most for light polarised perpendicular to its layers. In our tests on four layered semiconductors, that index less the one within the layers was 0.2 to 0.6 too high, so a large birefringence may be half the real one, and a small one many times too small or of the wrong sign.", "The onsets share the error of HSE06's gap. In our tests on nine compounds of Pd, Pt or Ir without moments, none an oxide, fluoride or chloride, HSE06 missed the measured gap by 0.3 eV on average, either way.", "Coordinates of k are in the reciprocal axes of the conventional cell.", "The remaining notes are on the crystal's structure and ground state.", "The gap in r²SCAN+rVV10 is typically 20 to 30% too narrow, by our tests.", "With spin–orbit coupling a gap in r²SCAN+rVV10 is usually too narrow, so it needn't be nearer the real one than the gap without."], "caution": "Some of these results are doubtful; see the notes after them.", "structure": {"cell": {"a": 6.392, "b": 3.684, "c": 9.407, "beta": 97.41}, "sites": [["Pt", "2a", 0, 0, 0], ["N", "4i", 0.0497, 0, 0.4568], ["Se", "4i", 0.36, 0, 0.1417]], "relaxed_in": "r²SCAN+rVV10", "starting_structure": "a calculated one from the Alexandria database"}, "values": {"refractive_index_at_long_wavelengths": 2.91, "electronic_permittivity": 8.47, "refractive_index_at_589_nm": 3.98, "refractive_index_at_589_nm_by_polarisation": {"perpendicular to the ab plane": 2.86, "along b": 4.44, "along a": 4.44}, "birefringence_at_long_wavelengths": 0.689, "birefringence_at_589_nm": 1.578, "abbe_number": null, "onset_of_direct_absorption_at_1_per_μm_eV": 2.25, "onset_above_band_gap_eV": 0.27, "onset_of_direct_absorption_at_10_per_μm_eV": 2.28, "direct_absorption_at_589_nm_per_μm": 0, "efficiency_of_an_ideal_solar_cell_0.5_μm_thick_by_direct_absorption_percent": 15.0}, "ground_state": {"method": "r²SCAN+rVV10", "program": "dft", "energy_above_hull_meV_per_atom": 23, "magnetic_order": "none"}, "notes_on_the_results": {"notes": ["Every transition is moved up by 0.46 eV, which makes the least direct gap 2.25 eV, as in HSE06. The band gap in HSE06 is 1.99 eV, and without phonons nothing is absorbed between the two.", "The transition across r²SCAN+rVV10's least direct gap, at a point near k = (0.25, 0.19, −0.45), is allowed: its Kane energy 2|p|²/m is 1.27 eV, as a mean over polarisations. Another strong transition lies only 0.10 eV higher, and isn't counted.", "The polarisations' onsets lie close together: their spread, from where one reaches 1 per μm to where all do, is 0.01 eV.", "Up to 9 eV, the mean ε₂, smoothed, has 5 peaks, of which the lowest in energy and the most prominent are 19 at 2.5 eV, 12 at 3.4 eV, 6.7 at 4.4 eV and 7.8 at 7.3 eV.", "The mean index rises by 0.2479 from 656 to 486 nm, for an Abbe number of 12.1, which doesn't count, since the crystal absorbs at or near those wavelengths.", "Sunlight (AM1.5G) offers 14.9 mA/cm² above the band gap of 1.99 eV, of which a film 500 nm thick on a mirror, with no reflection at its front, absorbs 9.8 by direct transitions. With only the radiative loss of a perfect absorber with that gap, a film's efficiency would be 15.0%.", "Spin–orbit coupling, which is left out, narrows the least direct gap by 0.12 eV, and may move the onsets by as much."]}, "run_times": {"this_property": ["HSE06 single point with band energies (5 atoms, 72 k-points, bands at 7 k-points): 10 s on 16 vCPUs (AMD EPYC).", "r²SCAN+rVV10 single point with independent-particle optics, 2 runs (5 atoms, 192 k-points): 12 s (1 k-point for the optics, 15 empty bands) and 5.0 min (27 empty bands) on 4 vCPUs (AMD EPYC).", "Together these used 24 vCPU-minutes."]}}